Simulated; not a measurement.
{"material": "amorphous SiO₂/largely crystalline HfO₂ with an oxide layer of 75% Zr and 25% Lu", "family": "dipole layers between amorphous silica and largely crystalline hafnia", "design": {"dopant": "Zr", "codopant": "Lu", "share": 25}, "added_cations_1e14_per_cm2": {"Lu": 1.81, "Zr": 5.44}, "method": "Learned potentials made this structure. NEP89 quenched the two films, and PET-MAD relaxed them, and then, with every mass set to 25 u, melted the middle of the stack at 5000 K, held it at 3200 K for 4.5 ps, cooled it to 1400 K in 9 ps and then to 100 K, and relaxed it. r²SCAN at 500 eV (PAW, Γ point, dipole correction) then relaxed it for up to 12 steps, towards 0.12 eV/Å. Atoms tagged 0 stayed where the potentials put them, and those tagged 2 moved as one body. The undoped stacks' and crystalline oxides' values were calculated beforehand in the DFT code, with the same PAW files. A threshold shift is the vacuum step of a blank, which is the same stack with a layer of HfO₂, less this stack's.", "check_against_measurements": "This method missed its check: for six elements, differences between mean shifts were 0.32 V off, where 0.25 was allowed and predicting no change gives 0.44. That supports a large change's direction, and not its size. The other quantities are unchecked. No measured shift was compared for Lu. No measured shift was compared for Zr.", "limits": "There is no silicon channel, gate metal or fixed charge, and the layer was put at the interface by hand. The potentials have no explicit long-range electrostatics. PET-MAD's energies favour large dipoles more than r²SCAN's do, so it probably exaggerates differences between layers. The slab's free faces can set its gap. The melt's height is fixed by an assumed volume for each oxide, which the added thickness mostly repeats.", "note": "This is one small glass. Its step scatters from glass to glass by 0.6 to 1.2 V, depending on the layer, so only the mean of many is a prediction. A state's shares are as the DFT code divides it among the atoms, and another division would give other shares.", "zero_of_the_shifts": "The blank only adds HfO₂ to HfO₂, which should shift nothing, yet its vacuum step lies 0.26 ± 0.05 V from that of the stack with no layer, for an unknown cause. So the zero of these shifts is unsure by about that much, and those from the blank were mostly more negative than the measured ones. This layer's mean shift is negative from the blank and positive from the stack with no layer, so the calculation doesn't show which way it moves a threshold.", "threshold_shift_of_all_cells_V": {"mean": -0.093, "standard_error": 0.061, "cells": 127, "mean_from_the_stack_with_no_layer": 0.165}, "r2SCAN": {"vacuum_step_hafnia_less_silica_eV": -0.92, "slab_gap_eV": 4.292, "highest_filled_state_shares": {"O": 0.95, "Si": 0.01, "Hf": 0.03, "Zr": 0.02, "Lu": 0.0}, "lowest_empty_state_shares": {"O": 0.37, "Si": 0.01, "Hf": 0.43, "Zr": 0.17, "Lu": 0.02}, "threshold_shift_V": -0.495, "largest_force_left_eV_per_angstrom": 0.082, "dopants": {"Lu": {"effective_coordination_number": 4.73, "oxygen_bond_angstrom": 2.177, "share_of_its_oxygens_on_Si": 0.67, "share_of_its_oxygens_on_Hf": 0.33}, "Zr": {"effective_coordination_number": 5.1, "oxygen_bond_angstrom": 2.065, "share_of_its_oxygens_on_Si": 0.33, "share_of_its_oxygens_on_Hf": 0.58}}, "Si_O_Si_bridges": 42, "oxygens_on_one_Si": 13, "O_O_bonds": 0}, "structure_from_the_learned_potentials": {"cell_angstrom": [10.5, 10.5, 29.0], "elements": "O O O O O Si Si O Si Si Si O Si Si O O O Si O Si Si O O Si Si Si O O O O O Si O O O O O O O O Si O O O Si O O O O O O O O Si O O O Si Si O Si Si Si O Si O Si O O O O O Hf O O O Hf O Hf O O O O O O O Hf O O O Hf Hf O O O O Hf O O O O O O Hf Hf O Hf O Hf O O Hf O O Hf Hf O O Hf O Hf O Hf O Hf O Hf O O Hf O Hf O O Hf O O O O O O O Hf Hf O O Zr O O O O O O O Zr Zr Zr O O Zr Lu O O O O Lu Zr", "tags": "10101100000011110010110100110001001100111010000101011100101101001011011021122222121211221221222121211111111222211122211221121112221212122121121111111111111111111111111", "positions_angstrom": [[8.343, 6.157, 12.238], [6.463, 9.793, 5.28], [6.999, 3.929, 11.995], [7.145, 3.904, 5.66], [5.396, 7.145, 14.07], [9.327, 0.817, 9.002], [5.062, 9.721, 6.118], [4.737, 3.018, 6.204], [2.286, 0.317, 6.197], [1.471, 7.931, 7.466], [6.609, 5.971, 8.553], [3.157, 4.156, 7.934], [0.442, 4.078, 12.882], [7.744, 5.111, 11.162], [1.203, 8.132, 9.038], [2.026, 3.674, 12.672], [5.326, 6.929, 8.178], [5.747, 4.28, 6.395], [9.974, 7.711, 10.928], [3.699, 2.698, 7.393], [0.455, 8.802, 10.278], [2.488, 5.15, 10.438], [3.79, 0.089, 5.561], [3.888, 6.617, 14.2], [8.681, 3.822, 6.228], [6.807, 9.943, 8.547], [4.555, 8.811, 11.683], [1.526, 9.405, 11.293], [4.597, 8.189, 6.008], [6.177, 4.528, 7.946], [0.676, 4.201, 8.572], [4.079, 2.057, 10.27], [8.748, 3.639, 7.848], [8.982, 10.395, 5.34], [10.297, 2.687, 12.257], [6.745, 5.859, 10.147], [1.889, 9.407, 6.909], [8.011, 6.479, 7.832], [9.885, 2.174, 9.724], [7.725, 0.793, 8.931], [2.162, 4.116, 9.219], [4.516, 2.015, 8.612], [3.832, 5.972, 15.691], [9.978, 0.842, 7.556], [9.97, 1.032, 5.941], [5.452, 10.163, 7.657], [8.366, 7.775, 5.517], [2.33, 2.625, 9.888], [2.732, 6.909, 7.214], [10.098, 10.195, 9.925], [0.962, 0.732, 5.333], [3.35, 0.833, 11.085], [5.679, 1.631, 10.975], [9.845, 6.811, 12.267], [9.45, 2.54, 5.581], [2.49, 1.681, 7.071], [4.687, 0.115, 13.632], [7.912, 9.303, 5.858], [4.617, 1.476, 14.602], [6.601, 9.287, 9.968], [9.066, 6.73, 6.572], [3.164, 4.542, 11.832], [4.341, 6.862, 6.868], [4.889, 5.607, 5.964], [6.108, 2.576, 12.282], [9.337, 5.275, 5.89], [9.717, 3.695, 9.117], [7.299, 1.537, 12.845], [0.046, 7.358, 6.902], [4.297, 3.524, 11.189], [8.998, 4.546, 10.278], [7.828, 9.237, 7.492], [9.54, 9.408, 22.18], [9.188, 0.386, 17.773], [4.238, 2.371, 20.073], [0.153, 0.658, 21.901], [6.872, 7.658, 23.272], [5.72, 2.408, 23.711], [4.281, 2.406, 22.191], [2.912, 9.399, 23.653], [1.794, 2.311, 19.241], [0.468, 5.908, 23.717], [4.271, 4.022, 17.965], [5.721, 5.911, 23.711], [1.536, 4.848, 18.504], [9.144, 7.708, 17.974], [6.872, 4.158, 23.277], [2.911, 5.903, 23.665], [1.025, 7.475, 18.851], [0.154, 4.156, 21.904], [9.538, 2.408, 22.183], [2.921, 3.982, 19.547], [2.875, 0.656, 21.706], [5.401, 4.156, 21.895], [2.912, 2.398, 23.67], [8.13, 6.71, 15.152], [9.539, 5.908, 22.18], [1.676, 9.767, 19.253], [0.469, 2.405, 23.72], [8.932, 4.444, 17.859], [6.75, 2.657, 19.087], [9.138, 2.371, 20.09], [6.148, 9.549, 16.084], [2.9, 0.787, 19.621], [8.384, 4.817, 15.969], [6.844, 9.298, 19.631], [7.797, 0.504, 16.215], [5.402, 7.654, 21.885], [4.283, 5.904, 22.19], [2.878, 7.644, 21.705], [8.159, 2.412, 23.649], [10.455, 5.866, 18.279], [9.384, 9.576, 20.049], [3.746, 5.962, 19.934], [1.62, 7.653, 23.29], [1.619, 4.153, 23.296], [8.128, 4.158, 21.692], [0.348, 5.527, 12.183], [7.712, 7.438, 19.475], [8.128, 0.662, 21.692], [6.869, 0.659, 23.274], [10.307, 5.97, 16.263], [10.485, 9.265, 18.358], [8.159, 9.409, 23.641], [9.918, 7.79, 15.493], [0.672, 9.229, 16.355], [8.084, 0.693, 19.543], [2.876, 4.146, 21.712], [0.47, 9.406, 23.718], [4.285, 9.404, 22.183], [6.724, 0.593, 17.944], [1.621, 0.654, 23.292], [6.371, 7.472, 17.851], [0.156, 7.659, 21.896], [7.957, 4.124, 19.623], [5.721, 9.408, 23.704], [8.16, 5.912, 23.644], [3.899, 7.848, 17.854], [8.13, 7.656, 21.689], [6.724, 5.695, 19.621], [9.319, 5.898, 20.035], [5.399, 0.658, 21.889], [8.919, 2.314, 13.799], [2.866, 7.796, 19.552], [8.563, 9.292, 15.532], [8.016, 2.867, 15.482], [4.957, 5.932, 17.388], [2.871, 7.886, 13.963], [9.993, 4.103, 14.223], [5.057, 2.671, 13.523], [5.756, 1.629, 15.81], [3.685, 5.616, 12.889], [3.188, 1.574, 15.338], [6.507, 4.992, 16.586], [5.447, 9.3, 18.112], [6.863, 8.248, 14.69], [5.272, 2.232, 17.771], [4.135, 9.372, 20.041], [7.277, 9.151, 12.994], [6.053, 10.014, 11.774], [1.258, 1.209, 11.332], [4.118, 0.599, 17.991], [10.218, 7.679, 13.557], [9.739, 1.016, 14.938], [1.645, 0.412, 13.326], [1.307, 0.573, 15.337], [3.066, 9.458, 12.742]]}, "structure_after_r2SCAN": {"cell_angstrom": [10.5, 10.5, 29.0], "elements": "O O O O O Si Si O Si Si Si O Si Si O O O Si O Si Si O O Si Si Si O O O O O Si O O O O O O O O Si O O O Si O O O O O O O O Si O O O Si Si O Si Si Si O Si O Si O O O O O Hf O O O Hf O Hf O O O O O O O Hf O O O Hf Hf O O O O Hf O O O O O O Hf Hf O Hf O Hf O O Hf O O Hf Hf O O Hf O Hf O Hf O Hf O Hf O O Hf O Hf O O Hf O O O O O O O Hf Hf O O Zr O O O O O O O Zr Zr Zr O O Zr Lu O O O O Lu Zr", "tags": "10101100000011110010110100110001001100111010000101011100101101001011011021122222121211221221222121211111111222211122211221121112221212122121121111111111111111111111111", "positions_angstrom": [[8.372, 6.13, 12.211], [6.463, 9.793, 5.28], [7.036, 3.888, 11.965], [7.145, 3.904, 5.66], [5.541, 7.167, 14.065], [9.334, 0.807, 9.004], [5.062, 9.721, 6.118], [4.737, 3.018, 6.204], [2.286, 0.317, 6.197], [1.471, 7.931, 7.466], [6.609, 5.971, 8.553], [3.157, 4.156, 7.934], [0.534, 4.09, 12.764], [7.744, 5.099, 11.139], [1.246, 8.131, 9.032], [2.13, 3.772, 12.711], [5.326, 6.929, 8.178], [5.747, 4.28, 6.395], [9.909, 7.665, 10.78], [3.699, 2.698, 7.393], [0.45, 8.763, 10.256], [2.58, 5.14, 10.419], [3.79, 0.089, 5.561], [4.063, 6.546, 14.166], [8.681, 3.822, 6.228], [6.807, 9.943, 8.547], [4.559, 8.732, 11.671], [1.507, 9.296, 11.319], [4.597, 8.189, 6.008], [6.177, 4.528, 7.946], [0.676, 4.201, 8.572], [4.089, 2.013, 10.238], [8.748, 3.639, 7.848], [8.982, 10.395, 5.34], [10.445, 2.679, 12.147], [6.734, 5.851, 10.145], [1.889, 9.407, 6.909], [8.011, 6.479, 7.832], [9.876, 2.167, 9.711], [7.733, 0.78, 8.943], [2.169, 4.11, 9.224], [4.516, 2.015, 8.612], [4.053, 5.836, 15.618], [9.978, 0.842, 7.556], [9.97, 1.032, 5.941], [5.452, 10.163, 7.657], [8.366, 7.775, 5.517], [2.342, 2.628, 9.905], [2.732, 6.909, 7.214], [10.144, 10.191, 9.907], [0.962, 0.732, 5.333], [3.369, 0.747, 10.979], [5.678, 1.577, 10.901], [9.875, 6.773, 12.131], [9.45, 2.54, 5.581], [2.49, 1.681, 7.071], [4.708, 0.078, 13.559], [7.912, 9.303, 5.858], [4.677, 1.444, 14.526], [6.587, 9.257, 9.944], [9.066, 6.73, 6.572], [3.278, 4.547, 11.807], [4.341, 6.862, 6.868], [4.889, 5.607, 5.964], [6.072, 2.557, 12.185], [9.337, 5.275, 5.89], [9.72, 3.683, 9.11], [7.274, 1.502, 12.733], [0.046, 7.358, 6.902], [4.368, 3.474, 11.159], [8.988, 4.536, 10.255], [7.828, 9.237, 7.492], [9.934, 9.395, 21.893], [9.566, 0.394, 17.464], [4.616, 2.34, 19.776], [0.547, 0.646, 21.613], [7.266, 7.645, 22.984], [6.114, 2.395, 23.423], [4.675, 2.394, 21.903], [3.306, 9.387, 23.366], [2.138, 2.296, 19.026], [0.862, 5.896, 23.429], [4.612, 3.99, 17.744], [6.115, 5.899, 23.423], [1.916, 4.832, 18.229], [9.519, 7.676, 17.658], [7.267, 4.146, 22.989], [3.305, 5.89, 23.377], [1.377, 7.454, 18.589], [0.548, 4.144, 21.616], [9.932, 2.396, 21.896], [3.27, 3.956, 19.281], [3.269, 0.644, 21.418], [5.795, 4.144, 21.607], [3.306, 2.386, 23.382], [8.409, 6.652, 15.006], [9.933, 5.896, 21.892], [2.055, 9.745, 18.922], [0.863, 2.393, 23.433], [9.334, 4.381, 17.601], [7.139, 2.624, 18.928], [9.554, 2.366, 19.804], [6.4, 9.595, 15.856], [3.248, 0.759, 19.35], [8.673, 4.76, 15.764], [7.235, 9.282, 19.353], [8.053, 0.485, 15.944], [5.796, 7.642, 21.598], [4.678, 5.892, 21.902], [3.272, 7.632, 21.417], [8.554, 2.399, 23.361], [10.836, 5.83, 17.982], [9.765, 9.559, 19.763], [4.149, 5.955, 19.61], [2.015, 7.641, 23.002], [2.013, 4.14, 23.009], [8.522, 4.145, 21.404], [0.377, 5.492, 11.99], [8.09, 7.432, 19.177], [8.522, 0.65, 21.404], [7.263, 0.646, 22.986], [10.67, 5.925, 15.984], [10.841, 9.236, 18.091], [8.554, 9.396, 23.354], [10.186, 7.754, 15.313], [0.953, 9.236, 16.086], [8.487, 0.715, 19.254], [3.27, 4.133, 21.425], [0.864, 9.393, 23.43], [4.679, 9.392, 21.895], [7.087, 0.61, 17.712], [2.015, 0.642, 23.004], [6.75, 7.481, 17.553], [0.55, 7.646, 21.608], [8.341, 4.117, 19.356], [6.115, 9.395, 23.416], [8.554, 5.899, 23.356], [4.266, 7.848, 17.598], [8.525, 7.643, 21.401], [7.097, 5.689, 19.317], [9.699, 5.886, 19.743], [5.793, 0.646, 21.601], [8.924, 2.328, 13.547], [3.222, 7.786, 19.268], [8.808, 9.227, 15.362], [8.203, 2.775, 15.336], [5.296, 5.906, 17.247], [2.959, 7.751, 13.959], [10.019, 4.117, 14.051], [5.047, 2.645, 13.437], [5.888, 1.621, 15.638], [3.93, 5.597, 12.806], [3.261, 1.56, 15.273], [6.823, 4.92, 16.435], [5.795, 9.304, 17.879], [7.106, 8.178, 14.588], [5.622, 2.229, 17.628], [4.501, 9.352, 19.776], [7.362, 9.131, 12.884], [6.04, 9.977, 11.757], [1.302, 1.085, 11.281], [4.485, 0.567, 17.766], [10.364, 7.663, 13.355], [9.77, 0.946, 14.541], [1.76, 0.393, 13.258], [1.334, 0.68, 15.223], [3.094, 9.335, 12.755]]}, "run_times": ["melt and quench of 2 cells with the learned potential PET-MAD, 64 runs (167 atoms): 2,313 to 8,141 s each on 4 vCPUs (AMD EPYC, Intel Xeon).", "r²SCAN relaxation, 128 runs (167 atoms): 123 to 738 s each on 16 vCPUs (AMD EPYC, Intel Xeon).", "HSE06 single point, 4 runs (167 atoms): 659 to 696 s each on 16 vCPUs (AMD EPYC)."]}